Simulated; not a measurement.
{"formula": "Ba3PbRhO6", "space_group": "R-3c", "property": "band gap", "method": {"name": "HSE06, without phonons or spin–orbit coupling, but for the values that name the coupling", "program": "dft", "known_error": "In our tests HSE06 closed several narrow gaps, of up to 0.3 eV, and an optical one of 0.75 eV. A zero can also be false where the real crystal has a lower symmetry."}, "notes": ["The calculation keeps the crystal's symmetry, so it could miss a gap that needs orbitals or charges to order, or atoms to pair."], "structure": {"cell": {"a": 10.132, "c": 12.326}, "sites": [["Ba", "18e", 0.3639, 0, 0.25], ["Pb", "6a", 0, 0, 0.25], ["Rh", "6b", 0, 0, 0], ["O", "36f", 0.0168, 0.1688, 0.3979]], "relaxed_in": "r²SCAN", "starting_structure": "a guess, made by putting other elements into another crystal's structure, and relaxing or resizing it with learned potentials"}, "values": {"band_gap_eV": 0.0, "band_gap_with_spin_orbit_eV": 0.0}, "ground_state": {"method": "r²SCAN", "program": "dft", "energy_above_hull_meV_per_atom": 3, "band_gap_eV": 0.0, "band_gap_with_spin_orbit_eV": 0.0, "magnetic_order": "none"}, "notes_on_the_results": {"notes": ["When HSE06 is made self-consistent with spin–orbit coupling, there is still no gap.", "The remaining notes are on the crystal's structure and ground state.", "The ground state's Fermi level lies about 0.4 eV below a gap of about 1.7 eV, with 2 holes between them for every 22 atoms."]}, "run_times": {"this_property": ["HSE06 single point with band energies (22 atoms, 54 k-points, bands at 7 k-points): 98 s on 16 vCPUs (Intel Xeon).", "HSE06 single point (22 atoms, 54 k-points): 76 s on 16 vCPUs (Intel Xeon).", "r²SCAN+SOC single point with band energies (22 atoms, 108 k-points, with a search for the band edges over many further k-points): 21 s on 16 vCPUs (AMD EPYC).", "HSE06+SOC single point (22 atoms, 54 k-points): 9.3 min on 32 vCPUs (Intel Xeon).", "Together these used 5.8 vCPU-hours."]}}